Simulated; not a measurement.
{"formula": "CuTa2O6", "space_group": "P4_2/mnm", "property": "vacancy", "of": {"defect": "O vacancy", "charge": 0}, "method": {"name": "r²SCAN supercell, relaxed in a fixed cell", "program": "dft", "known_error": "In 25 pure metals the vacancy's energy was 0.3 eV from the measured one on average and up to 1.1 eV off, and O's in twelve oxides 0.8 eV and up to 1.9; no alloy or metallic compound was checked, and of magnetic compounds only two oxides, whose O vacancies were 0.3 and 0.9 eV too high."}, "notes": ["Those differ slightly, which adds to the error of any difference between the runs, and can by itself fail a check.", "Only the neutral defect was calculated, though in a crystal with a gap a charged one may cost less.", "An element's sites are numbered in the order in which the structure lists them.", "The values leave out spin–orbit coupling.", "The remaining notes are on the crystal's structure and ground state.", "A real form can lie above another if it is made at high pressure or temperature. DFT can also misrank two forms, as r²SCAN puts rutile above anatase, and hcp Co above bcc.", "r²SCAN can choose the wrong magnetic order, or give one to a crystal that really has none."], "caution": "The crystal's structure or ground state is in some doubt; see the notes after the results.", "values": {"formation_energy_with_its_atom_put_in_its_element_eV": null, "element_as": null, "change_of_net_moment_muB": null}, "structure": {"cell": {"a": 4.696, "c": 9.267}, "sites": [["Cu", "2a", 0, 0, 0], ["Ta", "4e", 0, 0, 0.3316], ["O", "4f", 0.3054, 0.3054, 0], ["O", "8j", 0.2952, 0.2952, 0.3212]], "relaxed_in": "r²SCAN", "starting_structure": "a calculated one from the Materials Project"}, "ground_state": {"method": "r²SCAN", "program": "dft", "energy_above_hull_meV_per_atom": 43, "magnetic_order": "antiferromagnetic"}, "notes_on_the_results": {"notes": ["Its energy isn't settled. The crystal itself has a lower form, into which the defect lets it relax. With the atom put back, the supercell of 108 atoms relaxes to 11 meV per atom under the crystal, or 1.14 eV in all. There O has moved furthest, by 0.20 Å, and to within 0.1 Å the space group is P-1. In a supercell of 108 atoms that repeats every 10.4 Å, the calculation gave 1.96 eV for the vacancy on O2, against O₂ molecules. That is after 0.81 eV was taken off, by an estimate, for electrons or holes that crowd the bands. The vacancy is set against the supercell relaxed without it, which lies 1.14 eV under the undistorted crystal. The cell's net moment changed by 1.58 μB. A lone vacancy's energy in this crystal may be very different, so nothing here counts as a value. A learned potential (PET-OMat) finds the crystal itself ready to distort, as DFT does, so DFT started from the undistorted crystal. Other minima weren't looked for, and one may be lower.", "The remaining notes are on the crystal's structure and ground state.", "Another structure of this formula, one from OQMD in space group Pmmm, lies 41 meV per atom below the crystal.", "Without a U, the gap in r²SCAN of a compound with moments on an open d shell can be several times too narrow."]}, "run_times": {"this_property": ["The learned potential PET-OMat, relaxations of a supercell with a vacancy (107 atoms, 4 defect positions): 1.8 min on 16 vCPUs (AMD EPYC).", "r²SCAN relaxation in a fixed cell, 3 runs (12 k-points, spin-polarised): from 3.5 min (108 atoms, 6 steps) to 15 min (107 atoms, 19 steps) on 16 vCPUs, summing to 28 min.", "r²SCAN single point, with its SCF unconverged, 3 runs (107 atoms, 12 k-points, spin-polarised): 16 to 31 min each on 16 vCPUs (AMD EPYC), summing to 64 min.", "r²SCAN single point, 3 runs (107 atoms, 12 k-points, spin-polarised): 26 to 42 min each on 32 vCPUs (AMD EPYC), summing to 1.8 h.", "r²SCAN single point, 2 runs (107 atoms, spin-polarised): 17 min (12 k-points) and 2.3 h (45 k-points) on 16 vCPUs (AMD EPYC).", "r²SCAN single point, 7 runs (spin-polarised): from 23 s (36 atoms, 36 k-points) to 11 min (107 atoms, 45 k-points) on 16 vCPUs (AMD EPYC), summing to 29 min.", "r²SCAN relaxation in a fixed cell, with its SCF unconverged (107 atoms, 12 k-points, spin-polarised, 4 steps): 64 min on 16 vCPUs (AMD EPYC).", "r²SCAN relaxation in a fixed cell (107 atoms, 12 k-points, spin-polarised, 13 steps): 4.4 h on 32 vCPUs (AMD EPYC).", "r²SCAN relaxation in a fixed cell, 2 runs (107 atoms, 12 k-points, spin-polarised): 70 min (7 steps) and 1.7 h (12 steps) on 16 vCPUs (AMD EPYC).", "Together these used 336 vCPU-hours.", "Its runs, timed or not, include those on the perfect crystal, but not any shared ones behind its element's energy."]}}